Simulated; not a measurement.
{"formula": "Ca2ZnSb2", "space_group": "Cmc2_1", "property": "spontaneous polarisation and its reversal", "method": {"name": "r²SCAN+rVV10, with a search for a non-polar structure from which the Berry phase could be followed, at 0 K", "program": "The DFT code, with our own scripts for that search", "known_error": "In our tests on eight crystals a second program repeated the reference's energy within about 4 meV per atom, but those references all had sound paths to their crystals, and lay less than 200 meV per atom above them."}, "notes": ["The reference was relaxed with its symmetry held, and is given with its own axes, origin and order of sites.", "Of five far references that were found, DFT was given only the two that a learned potential, PET-OMat, chose after relaxing each itself. No value here is the potential's.", "References were sought only in the crystal's primitive cell. An antipolar order that needs a larger cell wasn't tried, and could lie far lower, even below the crystal.", "The values leave out spin–orbit coupling.", "The remaining notes are on the crystal's structure and ground state.", "With spin–orbit coupling a gap in r²SCAN+rVV10 is usually too narrow, so it needn't be nearer the real one than the gap without."], "caution": "Some of these results are doubtful; see the notes after them.", "structure": {"cell": {"a": 4.513, "b": 16.926, "c": 7.263}, "sites": [["Ca", "4a", 0, 0.02, 0], ["Ca", "4a", 0, 0.2028, 0.3053], ["Zn", "4a", 0, 0.4088, 0.159], ["Sb", "4a", 0, 0.1689, 0.7519], ["Sb", "4a", 0, 0.4319, 0.7804]], "relaxed_in": "r²SCAN+rVV10", "starting_structure": "a calculated one from the Open Quantum Materials Database"}, "values": {"spontaneous_polarisation_μC_per_cm2": null, "switching_barrier_upper_bound_meV_per_atom": null, "polar_well_depth_upper_bound_meV_per_atom": 42.7, "ideal_switching_field_upper_bound_MV_per_cm": null, "reference_energy_above_the_crystal_meV_per_atom": 42.7, "reference_structure": {"space_group": "Cmcm", "cell": {"a": 4.563, "b": 16.889, "c": 7.149}, "sites": [["Ca", "4a", 0, 0, 0], ["Ca", "4c", 0, 0.2006, 0.25], ["Zn", "4c", 0, 0.4111, 0.25], ["Sb", "4c", 0, 0.5704, 0.25], ["Sb", "4c", 0, 0.8308, 0.25]]}}, "ground_state": {"method": "r²SCAN+rVV10", "program": "dft", "energy_above_hull_meV_per_atom": 0, "magnetic_order": "none"}, "notes_on_the_results": {"notes": ["No polarisation or barrier is given. The reference is a non-polar structure halfway to the reversed crystal, but it has no gap, or one under 0.15 eV, in r²SCAN+rVV10 (whose gaps are usually too narrow). Each atom is taken straight to a nearby place of its kind in the reversed copy, so routes on which a group turns far, and most on which layers slide, aren't tried.", "The search went on to far references, which take a large shear, or a shift of over 1.2 Å for some atom or 0.56 Å as a root mean square. Their paths' values are printed only for comparison, since a real crystal may well not switch by so long a route.", "A far one, in space group P2_1/c, lies 184 meV per atom above the crystal. Its unrelaxed path's barrier is 206 meV per atom, and it carries 15.6 μC/cm².", "A far one, in space group P2_1/c, lies 203 meV per atom above the crystal. Its unrelaxed path's barrier is 271 meV per atom, and it carries 68.3 μC/cm².", "The remaining notes are on the crystal's structure and ground state.", "In r²SCAN+rVV10, a gap as narrow as this crystal's is often half the real one, or less."]}, "run_times": {"this_property": ["r²SCAN+rVV10 relaxation, 6 runs (10 atoms): from 8 s (60 k-points, 2 steps) to 17 s (72 k-points, 10 steps) on 16 vCPUs (AMD EPYC), summing to 73 s.", "r²SCAN+rVV10 single point, 2 runs (10 atoms): 11 s (360 k-points) and 11 s (128 k-points) on 16 vCPUs (AMD EPYC).", "r²SCAN+rVV10 single point (10 atoms, 120 k-points): 25 s on 4 vCPUs (AMD EPYC).", "The learned potential PET-OMat, screening of polarisation-switching paths (10 atoms, 5 paths): 25 s on 4 vCPUs (AMD EPYC).", "r²SCAN+rVV10 single point with band energies, 4 runs (10 atoms): from 8 s (36 k-points, bands at 49 k-points) to 25 s (72 k-points, bands at 145 k-points) on 16 vCPUs (AMD EPYC), summing to 55 s.", "r²SCAN+rVV10 single point with band energies (10 atoms, 72 k-points, bands at 16 k-points): 23 s on 4 vCPUs (AMD EPYC).", "r²SCAN+rVV10 single point with Berry-phase polarisation, 20 runs (10 atoms, 245 k-points): 46 to 67 s each on 16 vCPUs, summing to 19 min.", "r²SCAN+rVV10 single point with Berry-phase polarisation (10 atoms, 245 k-points): 1.7 min on 4 vCPUs (AMD EPYC).", "Together these used 6.0 vCPU-hours."]}}